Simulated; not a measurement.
{"material": "amorphous SiO₂/largely crystalline HfO₂ with an oxide layer of 75% B and 25% Ce", "family": "dipole layers between amorphous silica and largely crystalline hafnia", "design": {"dopant": "B", "codopant": "Ce", "share": 25}, "added_cations_1e14_per_cm2": {"B": 5.44, "Ce": 1.81}, "method": "Learned potentials made this structure. NEP89 quenched the two films, and PET-MAD relaxed them, and then, with every mass set to 25 u, melted the middle of the stack at 5000 K, held it at 3200 K for 4.5 ps, cooled it to 1400 K in 9 ps and then to 100 K, and relaxed it. r²SCAN at 500 eV (PAW, Γ point, dipole correction) then relaxed it for up to 12 steps, towards 0.12 eV/Å. Atoms tagged 0 stayed where the potentials put them, and those tagged 2 moved as one body. The undoped stacks' and crystalline oxides' values were calculated beforehand in the DFT code, with the same PAW files. A threshold shift is the vacuum step of a blank, which is the same stack with a layer of HfO₂, less this stack's.", "check_against_measurements": "This method missed its check: for six elements, differences between mean shifts were 0.32 V off, where 0.25 was allowed and predicting no change gives 0.44. That supports a large change's direction, and not its size. The other quantities are unchecked. No measured shift was compared for B. No measured shift was compared for Ce.", "limits": "There is no silicon channel, gate metal or fixed charge, and the layer was put at the interface by hand. The potentials have no explicit long-range electrostatics. PET-MAD's energies favour large dipoles more than r²SCAN's do, so it probably exaggerates differences between layers. The slab's free faces can set its gap. The melt's height is fixed by an assumed volume for each oxide, which the added thickness mostly repeats.", "note": "This is one small glass. Its step scatters from glass to glass by 0.6 to 1.2 V, depending on the layer, so only the mean of many is a prediction. A state's shares are as the DFT code divides it among the atoms, and another division would give other shares.", "zero_of_the_shifts": "The blank only adds HfO₂ to HfO₂, which should shift nothing, yet its vacuum step lies 0.26 ± 0.05 V from that of the stack with no layer, for an unknown cause. So the zero of these shifts is unsure by about that much, and those from the blank were mostly more negative than the measured ones.", "threshold_shift_of_all_cells_V": {"mean": -0.508, "standard_error": 0.073, "cells": 122, "mean_from_the_stack_with_no_layer": -0.241}, "r2SCAN": {"vacuum_step_hafnia_less_silica_eV": -0.856, "slab_gap_eV": 1.882, "highest_filled_state_shares": {"Si": 0.0, "O": 0.69, "Hf": 0.01, "B": 0.0, "Ce": 0.29}, "lowest_empty_state_shares": {"Si": 0.0, "O": 0.04, "Hf": 0.0, "B": 0.0, "Ce": 0.96}, "threshold_shift_V": -0.385, "largest_force_left_eV_per_angstrom": 0.054, "dopants": {"B": {"effective_coordination_number": 2.91, "oxygen_bond_angstrom": 1.369, "share_of_its_oxygens_on_Si": 0.25, "share_of_its_oxygens_on_Hf": 0.56}, "Ce": {"effective_coordination_number": 2.94, "oxygen_bond_angstrom": 2.033, "share_of_its_oxygens_on_Si": 0.17, "share_of_its_oxygens_on_Hf": 0.5}}, "Si_O_Si_bridges": 43, "oxygens_on_one_Si": 10, "O_O_bonds": 0}, "structure_from_the_learned_potentials": {"cell_angstrom": [10.5, 10.5, 29.0], "elements": "Si Si O O O O Si Si O Si Si Si O O Si O O O O O Si Si Si O Si Si O O Si Si O Si O O O O O Si Si O O O O O O O O O O O Si O Si O O O Si O O O Si O O O O O O O O Si Si O O O O O Hf Hf Hf O O O Hf O O O O O Hf O Hf O Hf O O O O Hf O O Hf O Hf Hf Hf O O Hf Hf O Hf O O O O O Hf O O O O O Hf Hf Hf O Hf O Hf O O O O O O Hf O O O O O Hf O Hf O O B B O B O O O O O Ce B B O O B Ce O O O", "tags": "111011101000100000101010100111110001000011100110010010100101111001100101112111111212122221212121122212221112112222121112212121122211112222221121111111111111111111111", "positions_angstrom": [[3.276, 1.39, 14.376], [8.034, 1.115, 9.247], [1.703, 5.616, 9.541], [2.651, 1.291, 7.311], [9.074, 8.805, 19.227], [5.622, 9.317, 12.107], [4.107, 9.507, 12.7], [8.625, 1.405, 6.201], [9.269, 7.063, 15.644], [2.862, 2.906, 7.241], [1.826, 6.92, 8.594], [10.411, 3.842, 6.152], [3.501, 8.128, 13.311], [6.499, 3.457, 7.475], [7.624, 4.631, 7.519], [4.256, 3.054, 6.32], [7.015, 5.874, 6.695], [8.949, 10.359, 5.779], [4.218, 0.113, 13.906], [7.37, 8.236, 5.653], [9.835, 0.389, 11.663], [3.783, 0.12, 7.348], [2.629, 4.373, 10.014], [3.461, 9.398, 6.317], [5.785, 7.933, 11.228], [7.291, 8.768, 8.859], [8.755, 1.414, 7.845], [8.858, 3.215, 13.681], [9.791, 4.102, 12.696], [7.804, 3.966, 10.432], [8.754, 0.637, 13.093], [6.185, 3.827, 13.121], [2.096, 7.242, 5.448], [6.136, 8.044, 7.969], [7.091, 1.838, 5.715], [2.887, 2.049, 12.948], [9.135, 4.276, 7.064], [0.604, 6.722, 5.935], [6.324, 7.329, 6.506], [3.176, 3.6, 8.7], [6.564, 2.204, 13.176], [0.699, 1.106, 11.912], [7.424, 2.448, 9.924], [7.843, 4.937, 9.083], [9.776, 2.42, 5.57], [7.156, 8.049, 10.319], [1.862, 8.26, 9.56], [1.421, 3.504, 6.735], [3.222, 7.095, 7.771], [9.282, 3.939, 11.153], [3.409, 7.758, 6.293], [8.639, 8.682, 7.9], [7.94, 1.928, 13.977], [4.869, 7.239, 5.784], [4.432, 7.911, 10.283], [10.0, 7.893, 5.67], [8.78, 8.806, 6.252], [3.14, 9.869, 11.401], [7.026, 10.352, 9.107], [6.817, 4.324, 11.684], [1.598, 2.454, 12.113], [0.289, 7.654, 13.942], [1.811, 3.13, 10.691], [5.224, 0.85, 7.124], [3.758, 9.966, 8.809], [0.736, 3.478, 12.994], [3.667, 5.012, 11.025], [0.204, 5.249, 5.315], [0.657, 6.54, 7.553], [3.266, 9.011, 10.004], [5.748, 2.313, 6.603], [9.22, 0.646, 10.254], [3.735, 1.999, 19.263], [1.067, 2.413, 20.018], [7.932, 2.445, 23.68], [1.94, 0.81, 15.076], [0.367, 7.789, 19.589], [5.19, 4.299, 19.37], [2.313, 5.572, 18.303], [4.607, 4.141, 13.281], [8.717, 2.983, 19.025], [2.682, 5.949, 23.673], [4.275, 7.945, 19.62], [10.374, 2.447, 23.623], [7.775, 8.921, 17.378], [7.934, 5.943, 23.675], [2.675, 9.448, 23.677], [10.328, 7.7, 21.666], [9.078, 7.696, 23.252], [3.692, 9.899, 19.437], [6.492, 9.444, 22.152], [1.025, 5.802, 20.036], [9.079, 0.694, 23.254], [6.555, 4.355, 14.645], [7.605, 4.191, 21.863], [6.238, 0.879, 17.771], [6.194, 9.284, 20.027], [3.826, 0.696, 23.253], [5.078, 0.694, 21.668], [7.607, 0.692, 21.866], [9.807, 5.652, 16.892], [5.078, 7.694, 21.666], [3.826, 7.697, 23.25], [3.828, 4.196, 23.254], [5.3, 0.742, 19.544], [7.818, 1.437, 15.474], [5.631, 6.69, 12.207], [1.242, 5.949, 22.146], [7.378, 7.372, 18.741], [6.514, 5.82, 19.899], [6.492, 5.943, 22.151], [7.606, 7.696, 21.864], [5.078, 4.195, 21.669], [10.329, 0.696, 21.667], [1.132, 9.564, 20.06], [10.375, 5.948, 23.62], [2.122, 0.773, 19.282], [0.671, 4.305, 17.898], [5.463, 7.687, 18.095], [2.356, 7.7, 21.858], [2.357, 0.699, 21.861], [6.088, 8.127, 14.921], [6.491, 2.442, 22.153], [7.891, 1.972, 17.492], [1.239, 9.449, 22.147], [6.177, 2.566, 20.031], [3.824, 5.984, 12.771], [10.37, 9.449, 23.622], [1.243, 2.448, 22.149], [2.681, 2.448, 23.678], [9.02, 0.401, 17.974], [3.928, 4.552, 17.573], [2.299, 7.599, 18.693], [9.449, 6.403, 18.694], [5.117, 9.444, 23.62], [9.079, 4.193, 23.25], [5.123, 2.444, 23.626], [5.124, 5.948, 23.626], [7.927, 9.445, 23.685], [2.357, 4.198, 21.863], [3.834, 5.824, 19.752], [10.294, 3.859, 19.621], [10.329, 4.194, 21.664], [4.739, 4.264, 15.596], [1.616, 0.692, 17.435], [8.867, 9.04, 14.433], [0.516, 6.436, 13.273], [8.671, 9.624, 18.167], [6.352, 3.825, 17.411], [1.512, 0.105, 16.206], [0.981, 9.37, 16.035], [8.575, 3.986, 16.6], [1.756, 6.112, 12.952], [4.07, 2.416, 15.328], [3.718, 9.073, 16.326], [5.857, 9.446, 16.119], [7.416, 4.624, 17.027], [9.067, 9.721, 13.325], [1.267, 6.314, 16.632], [3.748, 5.862, 14.951], [9.635, 7.894, 14.699], [2.445, 7.838, 15.399], [7.483, 5.959, 17.22], [9.731, 9.351, 12.189], [9.875, 5.659, 13.121]]}, "structure_after_r2SCAN": {"cell_angstrom": [10.5, 10.5, 29.0], "elements": "Si Si O O O O Si Si O Si Si Si O O Si O O O O O Si Si Si O Si Si O O Si Si O Si O O O O O Si Si O O O O O O O O O O O Si O Si O O O Si O O O Si O O O O O O O O Si Si O O O O O Hf Hf Hf O O O Hf O O O O O Hf O Hf O Hf O O O O Hf O O Hf O Hf Hf Hf O O Hf Hf O Hf O O O O O Hf O O O O O Hf Hf Hf O Hf O Hf O O O O O O Hf O O O O O Hf O Hf O O B B O B O O O O O Ce B B O O B Ce O O O", "tags": "111011101000100000101010100111110001000011100110010010100101111001100101112111111212122221212121122212221112112222121112212121122211112222221121111111111111111111111", "positions_angstrom": [[3.336, 1.242, 14.289], [8.07, 1.078, 9.248], [1.737, 5.628, 9.555], [2.651, 1.291, 7.311], [9.295, 8.553, 18.947], [5.679, 9.233, 12.055], [4.172, 9.379, 12.665], [8.625, 1.405, 6.201], [9.468, 6.975, 15.587], [2.862, 2.906, 7.241], [1.826, 6.92, 8.594], [10.411, 3.842, 6.152], [3.594, 7.994, 13.279], [6.499, 3.457, 7.475], [7.624, 4.631, 7.519], [4.256, 3.054, 6.32], [7.015, 5.874, 6.695], [8.949, 10.359, 5.779], [4.312, -0.009, 13.85], [7.37, 8.236, 5.653], [9.976, 0.281, 11.546], [3.783, 0.12, 7.348], [2.686, 4.398, 10.013], [3.461, 9.398, 6.317], [5.842, 7.858, 11.175], [7.291, 8.768, 8.859], [8.755, 1.414, 7.845], [8.913, 3.098, 13.57], [9.888, 4.001, 12.646], [7.894, 3.942, 10.407], [8.915, 0.515, 12.969], [6.282, 3.677, 13.047], [2.096, 7.242, 5.448], [6.136, 8.044, 7.969], [7.091, 1.838, 5.715], [2.98, 1.924, 12.865], [9.135, 4.276, 7.064], [0.604, 6.722, 5.935], [6.324, 7.329, 6.506], [3.176, 3.6, 8.7], [6.661, 2.049, 13.037], [0.829, 1.033, 11.714], [7.513, 2.418, 9.932], [7.843, 4.937, 9.083], [9.776, 2.42, 5.57], [7.22, 8.015, 10.291], [1.876, 8.26, 9.55], [1.421, 3.504, 6.735], [3.222, 7.095, 7.771], [9.392, 3.915, 11.091], [3.409, 7.758, 6.293], [8.639, 8.682, 7.9], [8.042, 1.778, 13.832], [4.869, 7.239, 5.784], [4.487, 7.874, 10.225], [10.0, 7.893, 5.67], [8.78, 8.806, 6.252], [3.183, 9.777, 11.403], [7.026, 10.352, 9.107], [6.923, 4.267, 11.665], [1.69, 2.372, 12.061], [0.505, 7.526, 13.882], [1.871, 3.181, 10.714], [5.224, 0.85, 7.124], [3.758, 9.966, 8.809], [0.786, 3.295, 13.005], [3.797, 5.007, 10.955], [0.204, 5.249, 5.315], [0.657, 6.54, 7.553], [3.306, 8.968, 9.985], [5.748, 2.313, 6.603], [9.274, 0.515, 10.177], [3.941, 1.731, 19.119], [1.264, 2.153, 19.812], [8.137, 2.152, 23.461], [1.982, 0.622, 14.92], [0.538, 7.528, 19.354], [5.343, 3.999, 19.206], [2.457, 5.286, 18.109], [4.704, 3.989, 13.2], [8.89, 2.733, 18.842], [2.888, 5.656, 23.455], [4.43, 7.634, 19.416], [10.579, 2.154, 23.404], [7.864, 8.691, 17.197], [8.139, 5.65, 23.456], [2.881, 9.155, 23.458], [10.533, 7.407, 21.447], [9.284, 7.403, 23.034], [3.891, 9.616, 19.259], [6.697, 9.151, 21.934], [1.21, 5.535, 19.817], [9.285, 0.4, 23.036], [6.669, 4.173, 14.567], [7.81, 3.898, 21.644], [6.375, 0.625, 17.55], [6.436, 8.962, 19.79], [4.031, 0.403, 23.034], [5.283, 0.402, 21.449], [7.812, 0.399, 21.648], [9.933, 5.421, 16.713], [5.284, 7.401, 21.447], [4.031, 7.404, 23.031], [4.034, 3.904, 23.035], [5.487, 0.443, 19.34], [7.906, 1.218, 15.302], [5.727, 6.599, 12.126], [1.448, 5.656, 21.928], [7.506, 7.143, 18.565], [6.676, 5.543, 19.703], [6.697, 5.65, 21.933], [7.811, 7.403, 21.646], [5.283, 3.902, 21.451], [10.535, 0.403, 21.448], [1.339, 9.269, 19.844], [10.58, 5.655, 23.401], [2.324, 0.51, 19.125], [0.815, 4.045, 17.68], [5.592, 7.37, 17.896], [2.561, 7.407, 21.64], [2.562, 0.406, 21.642], [6.245, 7.999, 14.683], [6.696, 2.149, 21.934], [8.02, 1.753, 17.328], [1.445, 9.156, 21.928], [6.393, 2.261, 19.807], [3.954, 5.878, 12.758], [10.575, 9.156, 23.403], [1.448, 2.155, 21.93], [2.886, 2.155, 23.46], [9.14, 0.166, 17.735], [4.055, 4.233, 17.448], [2.502, 7.328, 18.433], [9.588, 6.11, 18.542], [5.322, 9.151, 23.401], [9.284, 3.9, 23.031], [5.328, 2.151, 23.408], [5.33, 5.655, 23.407], [8.133, 9.152, 23.466], [2.562, 3.905, 21.644], [3.981, 5.538, 19.581], [10.471, 3.594, 19.411], [10.534, 3.901, 21.445], [4.852, 4.071, 15.516], [1.772, 0.577, 17.291], [9.119, 8.961, 14.36], [0.683, 6.293, 13.241], [8.81, 9.381, 17.926], [6.489, 3.609, 17.249], [1.61, -0.048, 16.095], [1.094, 9.2, 16.0], [8.71, 3.734, 16.418], [1.894, 5.909, 12.872], [4.126, 2.244, 15.257], [3.889, 9.019, 16.235], [6.055, 9.349, 15.852], [7.556, 4.395, 16.83], [9.305, 9.61, 13.237], [1.38, 6.096, 16.487], [3.898, 5.711, 14.927], [9.868, 7.8, 14.65], [2.621, 7.71, 15.45], [7.641, 5.727, 17.014], [9.968, 9.251, 12.098], [10.017, 5.536, 13.126]]}, "run_times": ["melt and quench of 2 cells with the learned potential PET-MAD, 64 runs (165 atoms): 2,127 to 4,550 s each on 4 vCPUs (AMD EPYC, Intel Xeon).", "r²SCAN relaxation, 126 runs (165 atoms): 375 to 9,217 s each on 16 vCPUs (AMD EPYC, Intel Xeon).", "HSE06 single point, 3 runs (165 atoms): 893 to 955 s each on 16 vCPUs (Intel Xeon).", "r²SCAN relaxation, with no result as it passed its time limit: 21,604 s on 16 vCPUs (Intel Xeon)."]}